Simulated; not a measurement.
{"formula": "Bi3TeSe2", "space_group": "P-3m1", "property": "vacancy", "of": {"defect": "Bi vacancy", "site": ["Bi", "2d", "1/3", "2/3", 0.2934], "charge": 0}, "method": {"name": "r²SCAN+rVV10 supercell, relaxed in a fixed cell", "program": "dft", "known_error": "In 25 pure metals the vacancy's energy was 0.3 eV from the measured one on average and up to 1.1 eV off; no alloy or metallic compound was checked, and of magnetic compounds only two oxides, whose O vacancies were 0.3 and 0.9 eV too high."}, "notes": ["It is in a supercell of 84 atoms that repeats every 11.4 Å.", "Its cell was run without spin, so no moment was looked for. The defect shifts the Fermi level of so small a cell, so the energy can lie 0.5 eV above a lone defect's.", "An element's sites are numbered in the order in which the structure lists them.", "The values leave out spin–orbit coupling.", "The remaining notes are on the crystal's structure and ground state.", "The ground state's two gaps alone don't show whether spin–orbit coupling has inverted the bands."], "caution": "Some of these results are doubtful; see the notes after them.", "structure": {"cell": {"a": 4.292, "c": 23.739}, "sites": [["Bi", "2c", 0, 0, 0.1176], ["Bi", "2d", "1/3", "2/3", 0.2934], ["Bi", "2d", "1/3", "2/3", 0.536], ["Te", "2d", "1/3", "2/3", 0.7939], ["Se", "2c", 0, 0, 0.3565], ["Se", "2d", "1/3", "2/3", 0.056]], "relaxed_in": "r²SCAN+rVV10", "starting_structure": "a calculated one from the Open Quantum Materials Database"}, "values": {"formation_energy_with_its_atom_put_in_its_element_eV": 1.05, "the_same_with_no_atom_moved_eV": 1.61, "element_as": "rhombohedral Bi (space group R-3m)", "change_of_net_moment_muB": null}, "ground_state": {"method": "r²SCAN+rVV10", "program": "dft", "energy_above_hull_meV_per_atom": 34, "magnetic_order": "none"}, "notes_on_the_results": {"notes": ["Of the sites that DFT relaxed, the cheapest is Bi2.", "Relaxing moves the nearest atoms: 3 Se by 0.12 Å outwards; 3 Te by 0.05 Å inwards.", "A learned potential (PET-OMat) gave DFT its first guesses, and found no other low minimum by pushing the atoms around this vacancy. Also relaxed: Bi1, 0.20 eV higher (its largest move is Bi's 0.17 Å); Bi3, 0.46 eV higher (its largest move is Bi's 0.38 Å). That comparison is only on the relaxation's coarser k-points.", "The crystal lies above a mixture that has elemental Bi, so Bi's chemical potential in it may be above the element's, which would raise the energy by as much.", "The remaining notes are on the crystal's structure and ground state.", "Another structure of this formula, one from OQMD in space group P-3m1 too but with its atoms arranged differently, lies 31 meV per atom below the crystal.", "The ground state's bands, in r²SCAN+rVV10, touch or overlap only slightly, and that functional can close a real gap."]}, "run_times": {"this_property": ["The learned potential PET-OMat, relaxations of a supercell with a vacancy (83 atoms, 3 defect positions): 49 s on 16 vCPUs (AMD EPYC).", "r²SCAN+rVV10 relaxation in a fixed cell, 5 runs (12 k-points): from 3.3 min (83 atoms, 5 steps) to 11 min (84 atoms, 6 steps) on 16 vCPUs (Intel Xeon), summing to 35 min.", "r²SCAN+rVV10 single point, 5 runs: from 47 s (12 atoms, 420 k-points) to 14 min (83 atoms, 60 k-points) on 16 vCPUs, summing to 19 min.", "r²SCAN+rVV10 single point (12 atoms, 84 k-points): 31 s on 4 vCPUs (Intel Xeon).", "Together these used 15 vCPU-hours.", "Its runs, timed or not, include those on the perfect crystal, but not any shared ones behind its element's energy."]}}